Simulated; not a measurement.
{"formula": "Eu4Sb2O", "space_group": "I4/mmm", "property": "magnetic ground state among collinear orders", "method": {"name": "r²SCAN+rVV10", "program": "dft", "known_error": "On compounds whose moments are Eu's in our tests, it told rightly whether a magnet has a net moment or is an antiferromagnet in 40 of 65, gave a net moment to 25 of the 51 antiferromagnets, and gave moments to all 6 that have no magnetic order. Its competing phases and elements may have used one too. Put on one zero, their energies agreed within 0.13 meV per atom in nine of ten, but about one magnetic run in fifty ended in another state."}, "notes": ["The moments are spins alone, and a site's is that within a sphere whose radius is about 0.4 of its atom's shortest bond.", "A label such as Eu1 counts that element's sites, in the structure's order.", "The values with spin–orbit coupling rest on a further run, with no atom moved and the spins started along c. All the others leave it out.", "The polarisation is averaged over about 0.1 eV.", "r²SCAN can make the volume of a compound of divalent Eu 5% too small."], "caution": "Some of these results are doubtful; see the notes after them.", "structure": {"cell": {"a": 4.839, "c": 16.73}, "sites": [["Eu", "4c", 0, 0.5, 0], ["Eu", "4e", 0, 0, 0.1661], ["Sb", "4e", 0, 0, 0.3618], ["O", "2a", 0, 0, 0]], "relaxed_in": "r²SCAN+rVV10", "starting_structure": "a calculated one from the Materials Project"}, "values": {"magnetic_order": "ferromagnetic", "kind_of_order_is_decided_in_this_method": true, "net_moment_μB_per_formula_unit": 28.0, "magnetisation_T": 1.67, "site_moments_μB": {"Eu1": 6.61, "Eu2": 6.81, "Sb": -0.12, "O": -0.11}, "spin_polarisation_at_fermi_level_percent": 99, "whole_band_gap_of_the_insulating_spin_eV": 1.22, "with_spin_orbit": {"sizes_of_spin_moments_μB": {"Eu": {"from": 6.57, "to": 6.78}}, "net_spin_moment_μB_per_formula_unit": 27.9}, "without_it_on_the_same_k_points": {"sizes_of_spin_moments_μB": {"Eu": {"from": 6.61, "to": 6.81}}, "net_spin_moment_μB_per_formula_unit": 28.0}, "list_of_orders": [{"order": "parallel spins", "energy_meV_per_magnetic_atom": 0}, {"order": "spins opposed in none of the Eu1–Eu1 pairs at 3.42 Å, none of the Eu1–Eu2 pairs at 3.68 Å, all of the Eu2–Eu2 pairs at 4.43 Å, none of the Eu1–Eu1 pairs at 4.84 Å and none of the Eu2–Eu2 pairs at 5.56 Å", "energy_meV_per_magnetic_atom": 5.8}, {"order": "spins opposed in half of the Eu1–Eu1 pairs at 3.42 Å, 1/4 of the Eu1–Eu2 pairs at 3.68 Å, half of the Eu2–Eu2 pairs at 4.43 Å, half of the Eu1–Eu1 pairs at 4.84 Å and none of the Eu2–Eu2 pairs at 5.56 Å", "energy_meV_per_magnetic_atom": 33}, {"order": "spins opposed in half of the Eu1–Eu1 pairs at 3.42 Å, half of the Eu1–Eu2 pairs at 3.68 Å, half of the Eu2–Eu2 pairs at 4.43 Å, all of the Eu1–Eu1 pairs at 4.84 Å and all of the Eu2–Eu2 pairs at 5.56 Å", "energy_meV_per_magnetic_atom": 42}]}, "ground_state": {"method": "r²SCAN+rVV10", "program": "dft", "energy_above_hull_meV_per_atom": 0}, "notes_on_the_results": {"notes": ["By their coarse meshes of k-points, the list's energies can be several meV off.", "The pairs that O bridges at over 140° are Eu–O–Eu at 4.84 Å (180°) and 5.56 Å (180°).", "This is the lowest state found from 11 collinear starts. The list's distances and energies, per Eu, are from rougher runs with fewer k-points, on the structure relaxed from parallel spins. With the full k-points, and relaxed only where that promised a gain, the best other state lies 5.8 meV per Eu higher. The list leaves out further states, from +35 up.", "It is a half-metal, with its gap in the minority spin. r²SCAN puts europium's filled 4f states too high, which often closes a gap, and then makes its magnetic order and spin polarisation unreliable. In that functional the crystal's electrons nearly fill whole bands, so the real one may well be a semiconductor.", "Spin–orbit coupling takes the ground state's density of states at the Fermi level from 0.08 to 0.22 per eV per atom.", "r²SCAN+rVV10 can choose the wrong magnetic order in a metal."]}}